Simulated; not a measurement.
{"formula": "RhPd3Pt2", "space_group": "P4/mmm", "property": "relaxed structure and formation energy", "method": {"name": "r²SCAN", "program": "dft", "known_error": "On alloys and other crystals with few anions or none in our tests, it missed measured formation enthalpies by 0.05 eV per atom and volumes by 1.5% on average. Its competing phases and elements may have used any of our builds. Put on one zero, their energies agreed within 0.13 meV per atom in nine of ten, but about one magnetic run in fifty ended in another state."}, "notes": ["A learned potential took the relaxation's first steps, and DFT finished it. No distortion of lower symmetry was looked for, except any that an order of spins or orbitals brings, so the crystal may be unstable against one.", "The values with spin–orbit coupling rest on a further run, with no atom moved and the spins started along c. All the others leave it out.", "The hull is built from a list of measured and predicted phases of these elements, in the same method. Most of those were relaxed by a learned potential and then loosely by DFT, which in a few left the potential's cell as it was.", "In our tests the cohesive energies of 22 transition metals missed by 0.4 eV per atom on average, and a compound carries its elements' errors in proportion.", "The states at the Fermi level are averaged over about 0.1 eV.", "A label such as Pd1 counts that element's sites, in the structure's order.", "The formation energy is relative to fcc Rh, fcc Pd (ferromagnetic in r²SCAN, unlike the real metal; the moments lower that metal by about 10 meV per Pd atom) and fcc Pt.", "Our list of phases has no other structure of this formula, so none was compared.", "The magnetic orders were compared without spin–orbit coupling, which is strong on Rh, and can change which is lowest.", "r²SCAN can give a metal moments that are too large, or that the real one lacks, and can choose the wrong order."], "structure": {"cell": {"a": 2.745, "c": 11.883}, "sites": [["Rh", "1a", 0, 0, 0], ["Pd", "1d", 0.5, 0.5, 0.5], ["Pd", "2h", 0.5, 0.5, 0.162], ["Pt", "2g", 0, 0, 0.332]], "relaxed_in": "r²SCAN", "before_relaxation": {"source": "a calculated one from the Alexandria database", "space_group": "P4/mmm", "cell": {"a": 2.779, "c": 11.814}, "sites": [["Rh", "1a", 0, 0, 0], ["Pd", "1d", 0.5, 0.5, 0.5], ["Pd", "2h", 0.5, 0.5, 0.161], ["Pt", "2g", 0, 0, 0.33]]}}, "values": {"formation_energy_eV_per_atom": 0.008, "energy_above_hull_meV_per_atom": 39, "cohesive_energy_eV_per_atom": 4.84, "band_gap_eV": 0.0, "states_at_fermi_level_per_eV_per_atom": 1.4, "unenhanced_sommerfeld_coefficient_mJ_per_K2_per_mol_of_atoms": 3.31, "density_g_per_cm3": 15.07, "volume_Å3_per_atom": 14.92, "magnetic_order": "ferromagnetic", "kind_of_order_is_decided_in_this_method": true, "net_moment_μB_per_formula_unit": 2.8, "formation_energy_with_spin_orbit_eV_per_atom": 0.005, "band_gap_with_spin_orbit_eV": 0.0, "states_at_fermi_level_with_spin_orbit_per_eV_per_atom": 1.55, "dimensions_of_bonding": 3, "is_polar": false, "nearest_neighbours_Å": {"Rh–Pd": 2.73, "Pd–Pd": 2.74, "Pt–Pt": 2.74}, "neighbours": {"Rh": "8 Pd at 2.73 Å and 4 Rh at 2.74 Å [cuboctahedron]", "Pd1": "4 Pd at 2.74 Å and 8 Pt at 2.78 Å [cuboctahedron]", "Pd2": "4 Rh at 2.73 Å, 4 Pd at 2.74 Å and 4 Pt at 2.80 Å [cuboctahedron]", "Pt": "4 Pt at 2.74 Å and 8 Pd (4 at 2.78 and 4 at 2.80 Å) [cuboctahedron]"}, "shortest_distances_of_other_pairs_Å": {"Rh–Pt": 3.95}, "lowest_mixture_of_other_formulas": [{"formula": "Pd5Pt3", "space_group": "R-3m", "share_of_atoms": 0.667, "formation_energy_eV_per_atom": -0.035, "structure_is_from": "Alexandria"}, {"formula": "Rh3Pt", "space_group": "I4/mmm", "share_of_atoms": 0.222, "formation_energy_eV_per_atom": -0.023, "structure_is_from": "the Materials Project"}, {"formula": "Pd3Pt", "space_group": "Cmmm", "share_of_atoms": 0.111, "formation_energy_eV_per_atom": -0.026, "structure_is_by_analogy": true}], "energy_above_that_mixture_meV_per_atom": 39}, "run_times": {"relaxation_and_ground_state": ["The learned potential PET-MAD, first guess at the structure, which DFT may not use (6 atoms): 10 s on 4 vCPUs (AMD EPYC).", "r²SCAN single point, 13 runs: from 9 s (6 atoms, 98 k-points, spin-polarised) to 35 s (6 atoms, 972 k-points, spin-polarised) on 4 vCPUs (AMD EPYC), summing to 4.1 min.", "r²SCAN single point, 3 runs (spin-polarised): from 17 s (12 atoms, 648 k-points) to 25 s (24 atoms, 128 k-points, light settings) on 16 vCPUs (AMD EPYC), summing to 62 s.", "r²SCAN relaxation, 3 runs (spin-polarised): from 17 s (6 atoms, 400 k-points, 7 steps) to 23 s (12 atoms, 648 k-points, 4 steps) on 16 vCPUs (AMD EPYC), summing to 57 s.", "r²SCAN single point, 6 runs (12 atoms, spin-polarised, light settings): from 2.4 min to 3.2 min (both of those: 200 k-points) on 4 vCPUs (AMD EPYC), summing to 17 min.", "r²SCAN single point, 2 runs (12 atoms, 200 k-points, spin-polarised, light settings): 41 to 42 s each on 16 vCPUs (AMD EPYC).", "r²SCAN single point with band energies (6 atoms, 1,296 k-points, bands at 241 k-points, spin-polarised): 18 s on 16 vCPUs (AMD EPYC).", "r²SCAN single point with density of states (6 atoms, 363 k-points, 2,904-point k-mesh for the density of states, spin-polarised): 12 s on 16 vCPUs (AMD EPYC).", "r²SCAN+SOC single point with density of states (6 atoms, 363 k-points, 2,904-point k-mesh for the density of states): 31 s on 16 vCPUs (AMD EPYC).", "Together these used 2.6 vCPU-hours."]}}